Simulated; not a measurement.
{"formula": "Sc4PI5", "space_group": "C2/m", "property": "plasma frequency and Fermi velocity", "method": {"name": "r²SCAN+rVV10", "program": "The DFT code and BoltzTraP2 26.3.1", "known_error": "In our tests on 28 metals, its plasma frequencies missed the measured ones by 13% in the median and were mostly too high, most of all in the magnets Fe and FeSn, at 1.7 and 2.6 times the measured."}, "notes": ["BoltzTraP2 interpolated the bands from 4483 irreducible k-points. The sums over the Fermi surface are at 300 K, without spin–orbit coupling. The plasma frequency is Drude's, unscreened. All electrons are taken to have one mean free path λ, which isn't calculated. Correlations that make electrons heavier are left out."], "caution": "Some of these results are doubtful; see the notes after them.", "structure": {"cell": {"a": 18.134, "b": 3.955, "c": 8.197, "beta": 102.93}, "sites": [["Sc", "4i", 0.1391, 0, 0.0706], ["Sc", "4i", 0.5005, 0, 0.1997], ["P", "2a", 0, 0, 0], ["I", "2c", 0, 0, 0.5], ["I", "4i", 0.331, 0, 0.1711], ["I", "4i", 0.3343, 0, 0.6631]], "relaxed_in": "r²SCAN+rVV10", "starting_structure": "a calculated one from the Alexandria database"}, "values": {"plasma_frequency_eV": 1.81, "rms_fermi_velocity_1e5_m_per_s": 3.25, "resistivity_times_mean_free_path_1e-16_ohm_m2": 53.6, "lowest_plasma_frequency_eV": 0.47, "highest_plasma_frequency_eV": 3.03, "resistivity_times_mean_free_path_along_best_axis_1e-16_ohm_m2": 20.1, "resistivity_times_mean_free_path_along_worst_axis_1e-16_ohm_m2": 433}, "ground_state": {"method": "r²SCAN+rVV10", "program": "dft", "energy_above_hull_meV_per_atom": 7, "magnetic_order": "none"}, "notes_on_the_results": {"notes": ["The plasma frequency is 3.03 eV along b, 0.66 at 13° from c and 0.47 at 13° from the normal to the bc plane, with a root mean square of 1.81. On their own k-mesh, these sums have 0.34 states per eV and atom at the Fermi level.", "The resistivity times λ is 20.1 × 10⁻¹⁶ Ω m² along b, 253 at 15° from c and 433 at 15° from the normal to the bc plane, with a harmonic mean of 53.6.", "Its free electrons move almost only along one direction. Such a metal often opens a gap by a Peierls distortion, which needs a larger cell or less symmetry than the relaxation allows."]}, "run_times": {"this_property": ["r²SCAN+rVV10 single point with band energies, 11 runs (10 atoms, 160 k-points): from 12 s (bands at 82 k-points) to 94 s (bands at 1,494 k-points) on 16 vCPUs, summing to 8.2 min.", "BoltzTraP2, band interpolation and Boltzmann transport, 4 runs (10 atoms, 5 bands): from 3 s (82 irreducible k-points) to 11 s (1,453 irreducible k-points) on 4 vCPUs (AMD EPYC), summing to 21 s.", "BoltzTraP2, band interpolation and Boltzmann transport (10 atoms, 5 bands, 4,483 irreducible k-points): 38 s on 32 vCPUs (AMD EPYC).", "Together these used 2.5 vCPU-hours."]}}